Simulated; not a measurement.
{"formula": "Nb2Fe3Sn", "space_group": "P6_3/mmc", "property": "altermagnetism and spin splitting", "method": {"name": "r²SCAN", "program": "dft", "known_error": "Its classing of a given order agreed with a second analysis for all 137 antiferromagnets in our tests, so it is as sure as the calculated order and structure."}, "notes": ["The values leave out spin–orbit coupling.", "The remaining notes are on the crystal's structure and ground state.", "r²SCAN puts the magnetic metals Cr, Fe and Co too low in energy beside many of their compounds, so one that has been made can seem unstable, most of all where that element is among its competing phases.", "r²SCAN can give a metal moments that are too large, or that the real one lacks, and can choose the wrong order."], "values": {"is_altermagnet": false, "largest_spin_moment_within_a_sphere_μB": 2.63, "best_other_order_less_best_altermagnet_meV_per_magnetic_atom": -249}, "structure": {"cell": {"a": 4.978, "c": 8.506}, "sites": [["Nb", "4f", "1/3", "2/3", 0.0657], ["Fe", "6h", 0.8243, 0.6486, 0.25], ["Sn", "2a", 0, 0, 0]], "relaxed_in": "r²SCAN", "starting_structure": "a calculated one from the Alexandria database"}, "ground_state": {"method": "r²SCAN", "program": "dft", "energy_above_hull_meV_per_atom": 58, "magnetic_order": "antiferromagnetic"}, "notes_on_the_results": {"notes": ["In the calculated order, spins are parallel out to 4.31 Å, and opposed in all of the Fe–Fe pairs at 4.51 Å and in none at 4.98 Å. The real crystal's pattern can be another.", "It isn't an altermagnet, since an inversion takes one spin's atoms to the other's, which makes the two spins' bands the same at every k-point. Of the orders that were searched, the best altermagnet lies 249 meV per Fe higher. That compares the best order of each sort on the structure and k-points of the search's rougher runs, and so leaves out what each gains by relaxing."]}}